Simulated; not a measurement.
{"subject": "Segregation of Si in place of Ir to the coincidence interface of IrAl(110) with Ta-terminated WC-type TaN(0001)", "series": ["Guests in place of Ir at the coincidence interface of IrAl(110) with Ta-terminated WC-type TaN(0001), in which the guest changes", "Si in place of Ir at the interfaces of IrAl (CsCl type), in which the other material or the faces that meet changes"], "method": "Plane-wave PAW r²SCAN, at a cutoff of 570 eV, with no spin–orbit coupling, zero-point energy or entropy. The periodic cell has 220 sites and one guest for every 1.14 nm² of the interface, 9.9 Å from its images. Its size is fixed, and its second interface, whose atoms are held, is 13.0 Å away across the IrAl. The learned potential PET-MAD proposed forms at the interface from 80 starts. r²SCAN relaxed 7 of those forms, mostly the likeliest to be lowest. The perfect crystal, in a cell of 128 sites, was searched likewise. Throughout, the perfect crystal included, the guest replaces one Ir atom. It may prefer another sort of site, which isn't compared here. A guest beside a vacancy wasn't tried, and a large one may lie lower there. Nor was it tried on the sites of the TaN or inside that, where it may lie lower. Relaxations ran to 0.015 eV/Å, looser than the program's default, on 4 k-points with a Gaussian smearing of 0.25 eV. Each energy is a single point on 21 k-points, at a smearing of 0.15 eV, with a search for lower electronic states, extrapolated to no smearing. In those the program solves a few k-points and interpolates to the rest, which isn't its default, and the search's trials take a coarser mesh. The other cells' meshes are about as dense. The other methods are such single points on r²SCAN's lowest structures, scaled to their own volume of IrAl: PBEsol (480 eV, lengths × 0.9984) and RPBE (480 eV, lengths × 1.0128). Neighbours are an element's atoms up to 1.25 times as far as its nearest. A Bader charge is left out where the program warned that the basins are ill-defined. A segregation energy is a form's energy less that of the guest's lowest form in the perfect crystal, so a negative one means that the interface binds it. Whether the guest would dissolve or precipitate isn't tested.", "known_errors": "In our tests on 6 cases at interfaces, twice the area moved the lowest segregation energy by 0.04 eV on average (8% of the mean size, and at most 0.11 eV), and the change in the work of separation by 0.07 eV on average (8% of the mean size, and at most 0.18 eV). Harder searches on other potentials found a form over 0.05 eV lower, in the bulk or at the interface, in none of 20 random cases, and on the faces in 4 of 20. None of those tests had a compound wire or SiO2. Perfect IrAl is barely stable against vacancies, and in r²SCAN slightly unstable. ", "lab_check": "Too few measurements could be compared to pass or fail our segregation energies at interfaces. Against the only one, a loosely measured enthalpy at Al's interface with Al₂O₃, r²SCAN bound the guest too weakly, by 57% of the measured size.", "clean_interface": {"method": "r²SCAN", "surface_cells_of_wire_and_partner": [9, 16], "angle_between_their_shortest_lattice_vectors_deg": 5.9, "wire_strain_percent": 0, "partner_principal_strains_percent": [-0.4, -4.2], "wire_thickness_A": 13.0, "partner_thickness_A": 11.1, "wire_atoms_in_a_full_layer": 18, "wire_atoms_added_at_the_interface": 0, "wires_outer_layers": [{"atoms": 18, "spacing_from_the_partners_first_layer_A": 2.38}], "pairs_across_the_interface": {"Al-N": {"shortest_A": 3.87}, "Al-Ta": {"shortest_A": 2.74, "within_3.49_A": {"pairs_per_nm2": 24.5, "mean_A": 2.96}}, "Ir-N": {"shortest_A": 3.82}, "Ir-Ta": {"shortest_A": 2.73, "within_3.73_A": {"pairs_per_nm2": 27.2, "mean_A": 3.01}}}, "work_of_separation_J_m2": 4.76, "work_of_parting_one_layer_within_the_wire_J_m2": 3.9, "found_by": "learned potentials' searches over translations and the number of the wire's formula units, with the lowest forms relaxed in r²SCAN. The orientation and termination were chosen, and the interface was kept sharp."}, "in_the_perfect_crystal": [{"form": "in place of Ir", "r²SCAN": {"site_without_the_guest": {"neighbours": "8 Al at a mean 2.59 Å and 6 Ir at a mean 2.99 Å", "Voronoi_volume_A3": 13.4}, "guest_to_neighbours_A": {"Al": [2.61, 2.61, 2.61, 2.61, 2.61, 2.61, 2.61, 2.61], "Ir": [2.97, 2.97, 2.98, 2.98, 2.98, 2.99]}, "guest_Voronoi_volume_A3": 13.6, "largest_move_of_the_host_A": 0.02, "guest_Bader_charge_e": -0.89, "guest_Hirshfeld_moment_muB": 0.0}, "PBEsol": {"guest_Hirshfeld_moment_muB": 0.0}, "RPBE": {"guest_Hirshfeld_moment_muB": 0.0}}], "at_the_interface": [{"form": "in place of Ir, 1.2 Å from the plane", "such_places_per_nm2": 0.88, "r²SCAN": {"site_without_the_guest": {"neighbours": "6 Al at a mean 2.57 Å, 3 Ta at a mean 2.95 Å and 4 Ir at a mean 3.01 Å", "Voronoi_volume_A3": 14.2}, "guest_off_that_site_A": 0.51, "guest_to_neighbours_A": {"Al": [2.45, 2.56, 2.67, 2.72, 2.89, 3.01], "Ta": [2.56, 2.67, 2.69], "Ir": [2.66, 3.23]}, "guest_Voronoi_volume_A3": 14.5, "largest_move_of_the_host_A": 0.18, "guest_Hirshfeld_moment_muB": 0.0, "segregation_energy_eV": -1.51}, "PBEsol": {"guest_Hirshfeld_moment_muB": 0.0}, "RPBE": {"guest_Hirshfeld_moment_muB": 0.0}}, {"form": "in place of Ir, 0.8 Å from the plane", "such_places_per_nm2": 0.88, "r²SCAN": {"site_without_the_guest": {"neighbours": "6 Al at a mean 2.59 Å, 3 Ta at a mean 2.96 Å and 4 Ir at a mean 3.05 Å", "Voronoi_volume_A3": 14.6}, "guest_off_that_site_A": 0.62, "guest_to_neighbours_A": {"Al": [2.45, 2.52, 2.71, 2.74, 2.94], "Ta": [2.56, 2.58, 2.71], "Ir": [2.6]}, "guest_Voronoi_volume_A3": 14.6, "largest_move_of_the_host_A": 0.17, "guest_Bader_charge_e": -1.3, "guest_Hirshfeld_moment_muB": 0.0, "segregation_energy_eV": -1.51}}, {"form": "in place of Ir, 0.7 Å from the plane (the roomiest site)", "such_places_per_nm2": 0.88, "r²SCAN": {"site_without_the_guest": {"neighbours": "6 Al at a mean 2.62 Å, 3 Ta at a mean 2.92 Å and 4 Ir at a mean 3.06 Å", "Voronoi_volume_A3": 14.7}, "guest_off_that_site_A": 0.63, "guest_to_neighbours_A": {"Al": [2.46, 2.5, 2.69, 2.91, 2.95], "Ta": [2.51, 2.55, 2.72], "Ir": [2.56]}, "guest_Voronoi_volume_A3": 14.7, "largest_move_of_the_host_A": 0.17, "guest_Hirshfeld_moment_muB": 0.0, "segregation_energy_eV": -1.29}}, {"form": "in place of Ir, 1.1 Å from the plane", "such_places_per_nm2": 0.88, "r²SCAN": {"site_without_the_guest": {"neighbours": "6 Al at a mean 2.61 Å, 3 Ta at a mean 2.88 Å and 4 Ir at a mean 3.03 Å", "Voronoi_volume_A3": 14.6}, "guest_off_that_site_A": 0.52, "guest_to_neighbours_A": {"Al": [2.48, 2.52, 2.71, 2.83, 2.93], "Ta": [2.56, 2.56, 2.67], "Ir": [2.59]}, "guest_Voronoi_volume_A3": 14.7, "largest_move_of_the_host_A": 0.15, "guest_Bader_charge_e": -1.27, "guest_Hirshfeld_moment_muB": 0.0, "segregation_energy_eV": -1.27}}, {"form": "in place of Ir, 1.2 Å from the plane", "such_places_per_nm2": 0.88, "r²SCAN": {"site_without_the_guest": {"neighbours": "6 Al at a mean 2.57 Å, 3 Ta at a mean 2.95 Å and 4 Ir at a mean 3.00 Å", "Voronoi_volume_A3": 14.2}, "guest_off_that_site_A": 0.41, "guest_to_neighbours_A": {"Al": [2.46, 2.6, 2.62, 2.72, 2.8, 2.9], "Ta": [2.58, 2.68, 2.82], "Ir": [2.76, 3.1, 3.3, 3.36]}, "guest_Voronoi_volume_A3": 14.5, "largest_move_of_the_host_A": 0.28, "guest_Hirshfeld_moment_muB": 0.0, "segregation_energy_eV": -1.22}}, {"form": "in place of Ir, 1.1 Å from the plane", "such_places_per_nm2": 0.88, "r²SCAN": {"site_without_the_guest": {"neighbours": "6 Al at a mean 2.61 Å, 3 Ta at a mean 2.88 Å and 4 Ir at a mean 3.01 Å", "Voronoi_volume_A3": 14.4}, "guest_off_that_site_A": 0.44, "guest_to_neighbours_A": {"Al": [2.47, 2.59, 2.72, 2.73, 2.89, 3.02], "Ta": [2.58, 2.63, 2.66], "Ir": [2.63, 3.29]}, "guest_Voronoi_volume_A3": 14.6, "largest_move_of_the_host_A": 0.19, "guest_Bader_charge_e": -1.23, "guest_Hirshfeld_moment_muB": 0.0, "segregation_energy_eV": -0.98}}, {"form": "in place of Ir, 3.4 Å from the plane (the tightest site)", "such_places_per_nm2": 0.88, "r²SCAN": {"site_without_the_guest": {"neighbours": "8 Al at a mean 2.59 Å and 6 Ir at a mean 2.99 Å", "Voronoi_volume_A3": 13.4}, "guest_to_neighbours_A": {"Al": [2.55, 2.58, 2.61, 2.64, 2.64, 2.66, 2.67, 2.69], "Ir": [2.76, 2.88, 2.92, 3.02, 3.03, 3.17]}, "guest_Voronoi_volume_A3": 13.7, "largest_move_of_the_host_A": 0.12, "guest_Bader_charge_e": -0.78, "guest_Hirshfeld_moment_muB": 0.0, "segregation_energy_eV": 0.05}}], "lowest_form": {"segregation_energy_eV": {"r²SCAN": -1.51, "PBEsol": -1.36, "RPBE": -1.31}, "agreement": "The methods agree on the sign. In r²SCAN, PBEsol and RPBE the interface binds the guest. They span 0.20 eV, or 13% of the largest."}, "cohesion": {"method": "The cell is parted between its two materials by 13 Å of vacuum, with a dipole correction, and relaxed. The change in the work of separation is the guest's energy on the faces less that in its lowest form at the interface (Rice and Wang's measure), so a positive one strengthens it and a negative one embrittles it. This is ideal brittle parting, with no plasticity, and it matters only as far as the guest gathers there. r²SCAN relaxed 4 of the potential's forms on the faces. The two materials stay joined at the cell's second interface.", "lab_check": "This sort missed its lab check, of the sign of a guest's effect on adhesion. With the guest in the lowest form that counted on either face, r²SCAN (in some cases r²SCAN+rVV10) had the right sign in 12 of 13 cases where it lowers a measured adhesion, and in 6 of 11 where it raises one (3 of 11 before we found values on oxides' faces unsound, and stopped counting them). With the guest kept on the wire's face those were 9 of 13 and 9 of 11. Most of the measurements are loose, and a bare face can be far more reactive than a real one.", "doubts": ["Some of these results are doubtful; see the notes after them."], "with_the_guest_on_the_face_of_the_wire": {"form": "in place of Ir, 0.3 Å beneath the outermost plane of the face of IrAl", "r²SCAN": {"site_without_the_guest": {"neighbours": "6 Al at a mean 2.56 Å and 4 Ir at a mean 2.98 Å"}, "guest_to_neighbours_A": {"Al": [2.57, 2.57, 2.78, 2.79, 2.8, 2.8], "Ir": [2.71, 2.72, 2.78, 2.8]}, "largest_move_of_the_host_A": 0.28, "guest_Bader_charge_e": -0.35, "guest_Hirshfeld_moment_muB": 0.0, "change_in_work_function_eV": -0.1, "segregation_energy_eV": -2.13}, "PBEsol": {"guest_Hirshfeld_moment_muB": 0.0}, "RPBE": {"guest_Hirshfeld_moment_muB": 0.0}, "change_in_work_of_separation_eV_per_guest": {"r²SCAN": -0.61, "PBEsol": -0.54, "RPBE": -0.39}, "at_this_coverage": {"r²SCAN": {"J_m2": -0.09, "percent_of_the_clean_work": -1.8}}, "agreement": "The methods agree on the sign. In r²SCAN, PBEsol and RPBE it lowers the work of this parting, which isn't the easiest. They span 0.22 eV, or 36% of the largest."}, "with_the_guest_on_the_face_of_the_other_material": {"form": "1.9 Å beyond the outermost plane of the face of TaN, with one Ir site left empty on the other face", "r²SCAN": {"site_without_the_guest": {"neighbours": "6 Al at a mean 2.56 Å and 4 Ir at a mean 2.98 Å"}, "guest_to_neighbours_A": {"Ta": [2.56, 2.58, 2.58], "N": [3.41]}, "largest_move_of_the_host_A": 0.17, "guest_Bader_charge_e": -0.71, "guest_Hirshfeld_moment_muB": 0.07, "change_in_work_function_eV": 0.01, "segregation_energy_eV": -2.52}, "PBEsol": {"guest_Hirshfeld_moment_muB": 0.0}, "RPBE": {"guest_Hirshfeld_moment_muB": 0.0}, "change_in_work_of_separation_eV_per_guest": {"r²SCAN": -1.01, "PBEsol": -0.69, "RPBE": -0.87}, "at_this_coverage": {"r²SCAN": {"J_m2": -0.14, "percent_of_the_clean_work": -3.0}}, "agreement": "The methods agree on the sign. In r²SCAN, PBEsol and RPBE it lowers the work of separation of the interface. They span 0.32 eV, or 32% of the largest."}, "notes_on_the_results": {"doubts": ["In r²SCAN, on the faces, the cell without the guest is magnetic, which may be an artefact.", "The clean IrAl parts more easily within itself, so this isn't where the joint would break, and its own atoms may also gain by staying on the other face."]}}, "structure": {"about": "The lowest form at the interface, relaxed in r²SCAN, in Å, from the guest outwards. The interface is normal to z.", "cell": [[8.981, 4.234, 0.0], [-8.981, 8.467, 0.0], [-0.547, 1.34, 24.128]], "atoms": "Si 0.00 0.00 0.00; Al 1.20 -2.10 -0.38; Al 1.17 2.24 -0.37; Ta -1.23 0.94 2.05; Ir 2.63 0.08 -0.41; Ta -0.17 -1.74 2.01; Al -1.78 -1.95 -0.38; Ta 1.56 0.69 2.08; Al 1.11 0.13 -2.48; Al -1.90 2.16 -0.34; Al -1.86 0.13 -2.36; Ir -0.37 -1.98 -2.53; Ir -0.38 2.23 -2.48; Ir -3.49 0.05 -0.28; N -1.44 -0.73 3.50; Ta -2.96 -1.46 2.03; Ta 2.68 -1.95 2.03; N 1.37 -0.98 3.50; N 0.27 1.69 3.52; Ta 0.50 3.37 2.04; Ir -0.38 -4.09 -0.35; Ir 2.62 -1.99 -2.55; Ir 2.61 2.23 -2.51; Ir -0.49 4.35 -0.30; Al 4.12 -1.97 -0.35; Ir -0.38 0.13 -4.59; Ir -3.36 -2.00 -2.51; Ta -3.96 1.26 2.09; Al 4.14 2.17 -0.39; Ir -3.39 2.22 -2.45; Ta -2.29 3.62 2.03; N -2.52 1.96 3.54; Ta 4.32 0.36 2.00; Al 4.13 0.12 -2.50; Ir 2.60 -4.10 -0.34; N -0.30 -3.38 3.48; N 3.06 1.41 3.50; Ta 1.05 -4.37 2.01; Al 1.12 -4.11 -2.48; Ta 3.25 3.10 2.04; Ta -1.82 -4.13 2.00; Al 1.08 4.35 -2.42; Al -1.86 -4.10 -2.50; Al 1.13 -1.98 -4.63; Ta -1.22 0.96 4.96; Ta -0.11 -1.69 4.94; Al 1.12 2.25 -4.59; Ta 1.57 0.70 4.95; Ir 2.62 0.13 -4.63; Al -1.90 4.34 -2.43; Al -1.87 -1.98 -4.61; Al -1.87 2.24 -4.56; Al -4.94 2.23 -0.31; Al -4.91 0.11 -2.40; N -4.22 -0.43 3.52; Ir -3.44 4.39 -0.31; N 4.18 -1.24 3.51; N -3.12 -3.11 3.48; N 2.52 -3.62 3.49; N -0.83 4.35 3.51; Ir -3.37 0.13 -4.57; Ir 5.67 0.14 -0.36; N 1.97 4.08 3.52; Ta -2.92 -1.42 4.94; Ta 2.70 -1.95 4.94; Ta 0.46 3.35 4.96; Ir -0.37 -4.11 -4.63; Ta 5.53 -2.20 2.04; Al 4.11 -4.11 -2.45; Ir -0.38 4.38 -4.59; Ta -0.59 6.02 2.07; Ir 5.61 -1.98 -2.53; Al 4.12 -1.98 -4.62; Ir -6.50 0.12 -0.27; Ta -4.02 1.23 4.97; Ta -2.34 3.62 4.96; Al 4.12 2.25 -4.60; N -1.42 -0.71 6.40; Ta 4.38 0.43 4.94; N 1.39 -0.98 6.40; N 0.27 1.68 6.41; Ta -1.79 -4.07 4.94; Ta 1.02 -4.33 4.95; Ta 3.27 3.08 4.96; Ir 2.62 -4.11 -4.61; Ta -5.09 3.87 2.03; N -5.31 2.23 3.55; Al 1.12 0.13 -6.72; N -3.63 4.60 3.50; Al -1.87 0.14 -6.70; Ir -0.37 -1.98 -6.73; Al -4.87 2.24 -4.56; Ir -0.37 2.25 -6.68; N -2.53 1.94 6.42; Ir -3.37 4.36 -4.59; Ir -6.39 2.24 -2.47; Ta -6.75 1.53 2.09; N -0.30 -3.36 6.40; N 3.08 1.41 6.40; Ir 5.62 0.14 -4.63; Al 7.06 -1.99 -0.34; Ir 2.62 -1.98 -6.74; Ir 2.63 2.25 -6.71; N -4.22 -0.44 6.41; Ta 5.51 -2.21 4.95; N 4.19 -1.24 6.40; N -3.10 -3.09 6.40; Ir -3.37 -1.98 -6.72; N 2.51 -3.62 6.41; N -0.85 4.32 6.42; Ir -3.36 2.25 -6.67; Ta -0.66 6.00 4.97; Ir -6.37 0.13 -4.57; N 1.96 4.06 6.42; Al 4.11 0.14 -6.74; Al 1.13 -4.09 -6.73; N 7.01 -1.50 3.52; Ta -1.22 0.96 7.86; Ta -0.11 -1.69 7.86; Ta 1.59 0.70 7.85; Al 1.13 4.37 -6.68; Al -1.87 -4.09 -6.74; Ta -5.15 3.88 4.96; Al -1.86 4.37 -6.69; Al -4.85 0.14 -6.68; Al -7.95 2.25 -0.32; Ta -2.91 -1.42 7.86; Ta 2.69 -1.96 7.86; Ta 0.46 3.34 7.87; Ta -6.83 1.50 4.98; N -5.34 2.21 6.43; N -3.66 4.58 6.42; Al 7.11 -1.98 -4.61; Ir -0.38 0.16 -8.82; Al 4.13 -4.10 -6.71; Ta -4.03 1.23 7.88; Ta -2.35 3.60 7.88; Ir 5.61 -1.98 -6.73; Ta 4.39 0.43 7.85; Ta -1.80 -4.07 7.86; Ta 1.00 -4.34 7.87; Ta 3.27 3.08 7.87; Ir -0.37 -6.21 -6.71; Ir 8.58 -1.98 -2.50; Al 1.14 2.27 -8.84; Al 1.11 -1.98 -8.91; N -8.12 2.48 3.54; Ir 2.61 0.14 -8.85; Al -1.84 2.27 -8.81; Al -1.88 -1.97 -8.89; Al -7.86 2.25 -4.59; Ir -3.36 0.16 -8.79; N -1.40 -0.69 9.30; N 0.30 1.68 9.28; N 1.39 -0.96 9.29; Ir -6.35 2.26 -6.68; N 7.00 -1.51 6.41; Ir -0.37 -4.08 -8.83; Ir -0.34 4.37 -8.76; N -2.53 1.94 9.30; Ta 5.50 -2.22 7.87; N 3.10 1.42 9.28; N -0.31 -3.36 9.31; Ta -0.68 5.98 7.88; Al 4.11 -1.98 -8.91; Ir 2.64 -4.09 -8.81; Ta -5.17 3.87 7.88; N -4.20 -0.43 9.32; N -3.09 -3.08 9.29; N 4.18 -1.24 9.30; Al -4.83 2.27 -8.80; Al -4.87 -1.97 -8.86; N -0.87 4.29 9.34; N 2.48 -3.64 9.34; N 1.96 4.05 9.33; Ir 5.60 0.14 -8.85; Ta -6.85 1.49 7.88; N -8.15 2.47 6.43; Ir -6.34 0.15 -8.76; Al 1.16 -6.20 -8.82; Ta -1.15 0.99 10.75; Ta 1.66 0.72 10.73; Ta -0.09 -1.67 10.76; N -5.36 2.20 9.32; N -3.69 4.55 9.34; Al 1.07 0.19 -10.99; Al -1.90 0.19 -10.97; Ir -0.46 -1.94 -11.03; Ir -0.35 2.33 -10.96; Ir 5.65 -4.10 -8.78; Ta -2.86 -1.41 10.77; Ta 2.66 -1.96 10.77; Ta 0.49 3.31 10.81; Ir 2.56 -1.99 -11.04; Ir 2.60 2.34 -10.98; Al 7.13 -1.97 -8.86; Ta -4.00 1.25 10.78; Ta -2.37 3.55 10.82; Ta 4.43 0.43 10.75; Ir -3.29 2.31 -10.95; Ir -3.43 -1.91 -11.00; Ta -1.82 -4.12 10.78; Ta 3.32 3.07 10.79; Ta 0.92 -4.41 10.81; Al 4.07 0.16 -10.99; N 6.97 -1.53 9.31; Al 1.17 -4.12 -10.96; Al -1.88 -4.10 -10.98; Al 1.19 4.43 -10.95; Al -1.76 4.41 -10.93; Al -4.85 0.19 -10.96; Ta 5.44 -2.26 10.78; Ta -0.73 5.95 10.79; Al 4.21 -4.10 -10.92; Ir 5.65 -2.00 -10.96; Ir -0.29 -6.22 -10.90; Ta -5.24 3.79 10.83; N -8.19 2.45 9.32; Ir -6.26 2.28 -10.92; Ta -6.86 1.48 10.79"}, "run_times": ["relaxations with the learned potential PET-MAD, which propose the guest's sites, 3 runs (128 to 220 atoms): 85 to 292 s each on 16 vCPUs (AMD EPYC, Intel Xeon).", "r²SCAN relaxation, 2 runs (128 atoms): 139 to 218 s each on 8 vCPUs (AMD EPYC).", "r²SCAN single point, with a search for lower electronic states, in the DFT code, 2 runs (128 to 220 atoms): 34 to 899 s each on one H200.", "r²SCAN single point, with a search for lower electronic states, in the DFT code (128 atoms): 372 s on 16 vCPUs (AMD EPYC).", "PBEsol stresses of the perfect crystal, for its lattice, in the DFT code (2 atoms): 8 s on 16 vCPUs (AMD EPYC).", "PBEsol single point, with a search for lower electronic states, in the DFT code, 3 runs (128 to 220 atoms): 91 to 1,112 s each on 16 vCPUs (AMD EPYC, Intel Xeon).", "RPBE stresses of the perfect crystal, for its lattice, in the DFT code (2 atoms): 8 s on 16 vCPUs (AMD EPYC).", "RPBE single point, with a search for lower electronic states, in the DFT code, 3 runs (128 to 220 atoms): 145 to 970 s each on 16 vCPUs (AMD EPYC, Intel Xeon, Intel Xeon Platinum 8259CL).", "r²SCAN relaxation, 2 runs (220 atoms): 25 s each on one H200.", "r²SCAN relaxation, 8 runs (220 atoms): 507 to 1,498 s each on 16 vCPUs (AMD EPYC, Intel Xeon).", "r²SCAN single point, with a search for lower electronic states, in the DFT code, 8 runs (220 atoms): 989 to 2,583 s each on 32 vCPUs (AMD EPYC, Intel Xeon).", "PBEsol single point, with a search for lower electronic states, in the DFT code, 2 runs (220 atoms): 41 to 67 s each on one H200.", "RPBE single point, with a search for lower electronic states, in the DFT code, 2 runs (220 atoms): 46 to 72 s each on one H200.", "r²SCAN relaxation, in which at least one calculation stopped for want of memory, 2 runs: 1,093 to 3,303 s each on 16 vCPUs (Intel Xeon).", "r²SCAN relaxation, 2 runs (220 atoms): 1,196 to 1,406 s each on 32 vCPUs (Intel Xeon).", "r²SCAN relaxation, 5 runs (220 atoms): 34 to 60 s each on one H100.", "r²SCAN single point, with a search for lower electronic states, in the DFT code, 2 runs (220 atoms): 458 to 610 s each on one H100.", "PBEsol single point, with a search for lower electronic states, in the DFT code, 2 runs (220 atoms): 79 to 85 s each on one H100.", "RPBE single point, with a search for lower electronic states, in the DFT code, 2 runs (220 atoms): 84 to 120 s each on one H100."]}